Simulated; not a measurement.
{"formula": "TiCu2Ga3", "space_group": "Cmmm", "property": "plasma frequency and Fermi velocity", "method": {"name": "r²SCAN", "program": "The DFT code and BoltzTraP2 26.3.1", "known_error": "In our tests on 28 metals, its plasma frequencies missed the measured ones by 13% in the median and were mostly too high, most of all in the magnets Fe and FeSn, at 1.7 and 2.6 times the measured."}, "notes": ["BoltzTraP2 interpolated the bands from 375 irreducible k-points. The sums over the Fermi surface are at 300 K, without spin–orbit coupling. The plasma frequency is Drude's, unscreened. All electrons are taken to have one mean free path λ, which isn't calculated. Correlations that make electrons heavier are left out."], "values": {"plasma_frequency_eV": 5.19, "rms_fermi_velocity_1e5_m_per_s": 6.27, "resistivity_times_mean_free_path_1e-16_ohm_m2": 12.6, "lowest_plasma_frequency_eV": 3.25, "highest_plasma_frequency_eV": 6.65, "resistivity_times_mean_free_path_along_best_axis_1e-16_ohm_m2": 7.35, "resistivity_times_mean_free_path_along_worst_axis_1e-16_ohm_m2": 27.4}, "structure": {"cell": {"a": 3.811, "b": 11.663, "c": 3.783}, "sites": [["Ti", "2a", 0, 0, 0], ["Cu", "4i", 0, 0.3205, 0], ["Ga", "2c", 0.5, 0, 0.5], ["Ga", "4j", 0, 0.1675, 0.5]], "relaxed_in": "r²SCAN", "starting_structure": "a calculated one from the Alexandria database"}, "ground_state": {"method": "r²SCAN", "program": "dft", "energy_above_hull_meV_per_atom": 66, "magnetic_order": "none"}, "notes_on_the_results": {"notes": ["The plasma frequency is 6.65 eV along c, 5.09 along a and 3.25 along b, with a root mean square of 5.19. On their own k-mesh, these sums have 0.37 states per eV and atom at the Fermi level.", "The resistivity times λ is 7.35 × 10⁻¹⁶ Ω m² along c, 15.3 along a and 27.4 along b, with a harmonic mean of 12.6."]}, "run_times": {"this_property": ["r²SCAN single point with band energies, 2 runs (6 atoms, 540 k-points): 15 s (bands at 156 k-points) and 20 s (bands at 320 k-points) on 4 vCPUs (AMD EPYC).", "r²SCAN single point with band energies (6 atoms, 540 k-points, bands at 375 k-points): 8 s on 16 vCPUs (AMD EPYC).", "BoltzTraP2, band interpolation and Boltzmann transport, 2 runs (6 atoms, 4 bands): 13 s (375 irreducible k-points) and 15 s (156 irreducible k-points) on 4 vCPUs (Intel Xeon).", "Together these used 6.3 vCPU-minutes."]}}